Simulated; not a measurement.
{"formula": "C22H25NO5S", "space_group": "P1", "property": "relaxed structure and formation energy", "method": {"name": "r²SCAN+rVV10", "program": "dft", "known_error": "On molecular and organic crystals with hydrogen in our tests, none with a Hubbard U, it put 14 formation energies 0.1 eV per atom below their measured enthalpies, and made volumes 5% too small, on average. Its competing phases and elements may have used any of our builds. Put on one zero, their energies agreed within 0.13 meV per atom in nine of ten, but about one magnetic run in fifty ended in another state."}, "notes": ["The hull is built from a list of measured and predicted phases of these elements, in the same method. Most of those were relaxed by a learned potential and then loosely by DFT, which in a few left the potential's cell as it was.", "The formation energy leaves out zero-point energy, which matters with so much hydrogen, and in our tests those of compounds rich in N–H bonds lay 0.06 to 0.19 eV per atom below their measured enthalpies.", "The cohesive energy is relative to free atoms, and not to free molecules.", "An organic compound can lie far above the hull and still keep, since its bonds change only over high barriers.", "The groups are judged by their atoms' distances, and leave out bonds to metals.", "A label such as C1 counts that element's sites, in the structure's order.", "The formation energy is relative to graphite, H₂ molecules, O₂ molecules, N₂ molecules and orthorhombic S₈.", "Our list of phases has no other structure of this formula, so none was compared.", "In a crystal of molecules, the gap in r²SCAN+rVV10 was typically 35 to 45% narrower than by G₀W₀ in our tests."], "structure": {"cell": {"a": 5.476, "b": 8.818, "c": 10.635, "alpha": 78.99, "beta": 78.48, "gamma": 89.16}, "sites": [["C", "1a", 0, 0, 0], ["C", "1a", 0.0217, 0.439, 0.3928], ["C", "1a", 0.0326, 0.5376, 0.2731], ["C", "1a", 0.0343, 0.0469, 0.2133], ["C", "1a", 0.1679, 0.8354, 0.4744], ["C", "1a", 0.2127, 0.9101, -0.0012], ["C", "1a", 0.2141, 0.6436, 0.6735], ["C", "1a", 0.243, 0.9549, 0.2116], ["C", "1a", 0.245, 0.8147, 0.6073], ["C", "1a", 0.334, 0.8877, 0.1034], ["C", "1a", 0.2925, 0.3628, 0.8923], ["C", "1a", 0.4196, 0.5395, 0.6178], ["C", "1a", 0.4204, 0.5193, 0.8333], ["C", "1a", 0.5216, 0.0265, 0.6095], ["C", "1a", 0.5729, 0.5735, 0.9202], ["C", "1a", 0.6491, 0.3179, 0.3685], ["C", "1a", 0.6622, 0.4145, 0.2476], ["C", "1a", 0.823, 0.2282, 0.574], ["C", "1a", 0.8301, 0.3288, 0.4423], ["C", "1a", 0.8535, 0.5255, 0.1995], ["C", "1a", 0.8723, 0.0238, 0.8859], ["C", "1a", 0.9144, 0.0682, 0.1082], ["H", "1a", 0.0288, 0.6039, 0.6681], ["H", "1a", 0.1653, 0.4474, 0.4482], ["H", "1a", 0.1095, 0.8799, 0.6651], ["H", "1a", 0.1811, 0.6241, 0.2376], ["H", "1a", 0.1865, 0.3259, 0.8264], ["H", "1a", 0.1648, 0.37, 0.9839], ["H", "1a", 0.2819, 0.8566, 0.9152], ["H", "1a", 0.3424, 0.4278, 0.6117], ["H", "1a", 0.4994, 0.8182, 0.1021], ["H", "1a", 0.4289, 0.2749, 0.9131], ["H", "1a", 0.4527, 0.5847, 1.0128], ["H", "1a", 0.5299, 0.5908, 0.5219], ["H", "1a", 0.4976, 0.2334, 0.4047], ["H", "1a", 0.5203, 0.4031, 0.1918], ["H", "1a", 0.6445, 0.822, 0.5638], ["H", "1a", 0.6622, 0.6848, 0.8719], ["H", "1a", 0.6872, 0.2681, 0.65], ["H", "1a", 0.7145, 0.0999, 0.8992], ["H", "1a", 0.717, 0.4905, 0.9392], ["H", "1a", 0.7516, 0.1402, 0.1101], ["H", "1a", 0.8017, 0.9139, 0.8722], ["H", "1a", 0.8645, 0.6018, 0.1054], ["H", "1a", 1.0065, 0.2261, 0.5988], ["H", "1a", 1.0035, 0.072, 0.7961], ["H", "1a", 0.9649, 0.1007, 0.2966], ["O", "1a", 0.2359, 0.6314, 0.8061], ["O", "1a", 0.3551, 0.1123, 0.6435], ["O", "1a", 0.5789, 0.5195, 0.7097], ["O", "1a", 0.7652, 0.0684, 0.5751], ["O", "1a", 0.967, 0.7903, 0.4634], ["N", "1a", 0.4895, 0.8768, 0.601], ["S", "1a", 0.4023, 0.9293, 0.343]], "relaxed_in": "r²SCAN+rVV10", "before_relaxation": {"source": "a measured one from the Crystallography Open Database", "space_group": "P1", "cell": {"a": 5.584, "b": 9.042, "c": 10.902, "alpha": 77.06, "beta": 78.75, "gamma": 87.98}, "sites": [["C", "1a", 0, 0, 0], ["C", "1a", 0.0016, 0.4296, 0.3947], ["C", "1a", 0.0147, 0.5322, 0.2768], ["C", "1a", 0.0402, 0.0521, 0.202], ["C", "1a", 0.1756, 0.837, 0.4664], ["C", "1a", 0.1993, 0.9051, 0.0049], ["C", "1a", 0.2296, 0.6458, 0.6624], ["C", "1a", 0.2392, 0.9557, 0.2065], ["C", "1a", 0.2542, 0.8165, 0.5958], ["C", "1a", 0.3183, 0.8829, 0.1082], ["C", "1a", 0.3326, 0.369, 0.8833], ["C", "1a", 0.4318, 0.5437, 0.6086], ["C", "1a", 0.4455, 0.5246, 0.8178], ["C", "1a", 0.518, 0.0209, 0.6007], ["C", "1a", 0.5965, 0.586, 0.8973], ["C", "1a", 0.6495, 0.315, 0.3641], ["C", "1a", 0.664, 0.4147, 0.2461], ["C", "1a", 0.8108, 0.2177, 0.5696], ["C", "1a", 0.8202, 0.3213, 0.4392], ["C", "1a", 0.8472, 0.524, 0.2011], ["C", "1a", 0.874, 0.0255, 0.8848], ["C", "1a", 0.9225, 0.0729, 0.0976], ["H", "1a", 0.0658, 0.6067, 0.6598], ["H", "1a", 0.1206, 0.4348, 0.4451], ["H", "1a", 0.134, 0.872, 0.6495], ["H", "1a", 0.1395, 0.6078, 0.2488], ["H", "1a", 0.2274, 0.3392, 0.8306], ["H", "1a", 0.2354, 0.3734, 0.9676], ["H", "1a", 0.2554, 0.8547, 0.9371], ["H", "1a", 0.364, 0.4448, 0.6065], ["H", "1a", 0.4546, 0.8171, 0.1108], ["H", "1a", 0.4626, 0.2943, 0.8946], ["H", "1a", 0.4964, 0.5882, 0.9813], ["H", "1a", 0.5154, 0.5934, 0.521], ["H", "1a", 0.5213, 0.2418, 0.3936], ["H", "1a", 0.5464, 0.4081, 0.1952], ["H", "1a", 0.6084, 0.8302, 0.5696], ["H", "1a", 0.6534, 0.6892, 0.8536], ["H", "1a", 0.684, 0.2539, 0.633], ["H", "1a", 0.7164, 0.0742, 0.9052], ["H", "1a", 0.7374, 0.5202, 0.9086], ["H", "1a", 0.7865, 0.1388, 0.0943], ["H", "1a", 0.8484, 0.9277, 0.8646], ["H", "1a", 0.8569, 0.5917, 0.1199], ["H", "1a", 0.9699, 0.2219, 0.596], ["H", "1a", 0.9764, 0.0912, 0.8108], ["H", "1a", 0.9847, 0.1033, 0.2693], ["O", "1a", 0.2552, 0.6305, 0.7934], ["O", "1a", 0.3528, 0.1029, 0.634], ["O", "1a", 0.5934, 0.5251, 0.6964], ["O", "1a", 0.7565, 0.0614, 0.57], ["O", "1a", 0.9802, 0.7936, 0.4555], ["N", "1a", 0.4914, 0.8776, 0.5885], ["S", "1a", 0.3998, 0.9329, 0.3356]]}}, "values": {"formation_energy_eV_per_atom": -0.223, "energy_above_hull_meV_per_atom": 178, "cohesive_energy_eV_per_atom": 4.86, "band_gap_eV": 3.82, "gap_is_direct": true, "least_direct_gap_eV": 3.82, "density_g_per_cm3": 1.4, "volume_Å3_per_atom": 9.14, "magnetic_order": "none", "covalent_groups_of_non_metals_per_formula_unit": {"C22H25NO5S": 1}, "dimensions_of_bonding": 0, "is_polar": true, "nearest_neighbours_Å": {"H–N": 1.02, "C–H": 1.08, "C–O": 1.21, "C–C": 1.39, "C–S": 1.77}, "neighbours": {"C1 and C19": "3 C at 1.39 to 1.50 Å", "C2, C3, C4, C6, C10, C16, C17, C20 and C22": "1 H at 1.08 to 1.09 Å and 2 C at 1.39 to 1.40 Å (C–C–C 119 to 121°)", "C5": "1 O at 1.21 Å, 1 C at 1.53 Å (O–C–C 122°) and 1 S at 1.78 Å", "C7": "1 H at 1.09 Å, 1 O at 1.42 Å and 2 C at 1.53 and 1.54 Å", "C8": "2 C at 1.39 Å (120° apart) and 1 S at 1.77 Å", "C9": "1 H at 1.09 Å, 1 N at 1.44 Å and 2 C at 1.53 Å", "C11, C15 and C21": "3 H at 1.09 Å and 1 C at 1.50 to 1.52 Å", "C12 and C18": "2 H at 1.09 to 1.10 Å (109 to 110° apart), 1 O at 1.42 to 1.45 Å and 1 C at 1.50 to 1.54 Å (O–C–C 104 to 112°)", "C13": "2 O at 1.42 and 1.43 Å and 2 C at 1.51 and 1.52 Å", "C14": "2 O at 1.22 and 1.35 Å and 1 N at 1.36 Å", "H1, H2, H3, H4, H5, H6, H7, H8, H9, H10, H11, H12, H13, H14, H16, H17, H18, H19, H20, H21, H22, H23, H24 and H25": "1 C at 1.08 to 1.10 Å", "H15": "1 N at 1.02 Å, facing 1 O at 1.92 Å (N–H···O 160°)", "O1, O3 and O4": "2 C at 1.35 to 1.45 Å (106 to 116° apart)", "O2 and O5": "1 C at 1.21 to 1.22 Å", "N": "1 H at 1.02 Å and 2 C at 1.36 and 1.44 Å (C–N–C 121°)", "S": "2 C at 1.77 and 1.78 Å (101° apart)"}, "lowest_mixture_of_other_formulas": [{"formula": "C", "share_of_atoms": 0.356}, {"formula": "H2O", "space_group": "R-3", "share_of_atoms": 0.278, "formation_energy_eV_per_atom": -1.067, "structure_is_from": "the Materials Project"}, {"formula": "CH4", "space_group": "I-43m", "share_of_atoms": 0.255, "formation_energy_eV_per_atom": -0.258, "structure_is_from": "the Materials Project"}, {"formula": "(NH4)2S", "space_group": "Fm-3m", "share_of_atoms": 0.076, "formation_energy_eV_per_atom": -0.377, "structure_is_from": "OQMD"}, {"formula": "(NH4)2S5", "space_group": "P2_1/c", "share_of_atoms": 0.035, "formation_energy_eV_per_atom": -0.3, "structure_is_from": "the Materials Project"}], "energy_above_that_mixture_meV_per_atom": 178}, "measured": ["Measured at 160 K: a = 5.584 Å, b = 9.042 Å, c = 10.902 Å, α = 77.06°, β = 78.75° and γ = 87.98° (Clegg et al., Acta Crystallographica C, 1995; COD 2003876). The relaxed volume is 6.2% smaller. In the measured cell, the relaxed fractional coordinates put every atom but H within 0.22 Å of its measured place, and every H within 0.38 Å. A measured place of H is often rough, above all where it was found with X-rays, which hardly see H and put it too near the atom that it is bonded to."], "notes_on_the_results": {"notes": ["DFT reaches this structure both by itself and after a learned potential has taken the relaxation's first steps. No distortion of lower symmetry was looked for, except any that an order of spins or orbitals brings, so the crystal may be unstable against one.", "Its volume ends 6% smaller than in the measured structure from which it began. The calculation leaves out thermal and zero-point expansion.", "The strongest bonds, judged by their lengths, form separate C₂₂H₂₅O₅NS groups, and the shortest contact between those is H–O at 1.92 Å. Between atoms other than H it is O–N at 2.90 Å.", "No moments survive from a start with parallel spins.", "The band gap is direct, at the zone-boundary point k = (0.5, −0.5, 0). Here k is in the reciprocal axes of the conventional cell."]}, "run_times": {"relaxation_and_ground_state": ["The learned potential PET-MAD, first guess at the structure, which DFT may not use (54 atoms): 75 s on 4 vCPUs (AMD EPYC).", "r²SCAN+rVV10 single point, 2 runs (54 atoms, spin-polarised): 20 s (16 k-points) and 24 s (24 k-points) on 16 vCPUs.", "r²SCAN+rVV10 relaxation, 4 runs (54 atoms): from 10 s (24 k-points, 2 steps) to 37 s (84 k-points, 2 steps) on 16 vCPUs (AMD EPYC), summing to 1.7 min.", "r²SCAN+rVV10 single point with band energies, 2 runs (54 atoms, 24 k-points): 16 s (bands at 24 k-points) and 39 s (bands at 110 k-points) on 16 vCPUs (AMD EPYC).", "Together these used 58 vCPU-minutes."]}}